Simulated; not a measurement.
{"formula": "Ta3Se2", "space_group": "Aem2", "property": "barrier to an ion's migration", "of": {"ion": "Se", "charge": -2, "mechanism": "interstitial", "path": "the easiest"}, "method": {"name": "r²SCAN+rVV10 in a supercell, on paths from nudged elastic bands in the learned potential PET-MAD", "program": "The DFT code, with UPET 0.3.1 and ASE 3.30 for the paths", "known_error": "For insulators' own interstitials we have compared only four barriers with measurements, and plain r²SCAN was 0.2 to 0.4 eV too low for F in three fluorites, and 0.06 for Ag in AgBr; the highest of those barriers is about 1.0 eV."}, "notes": ["The barrier is the least energy, above the lowest form of one isolated interstitial, at which the hops that were found join into an endless path. The energy to make the interstitial, its binding to other defects, and zero-point motion are left out.", "The potential's own figures and the hops' lengths come from structures that the learned potential PET-MAD relaxed and DFT didn't. The potential was trained on r²SCAN, and has no notion of charge.", "The search follows a limited number of forms and hops, and can miss a lower path.", "Fixed settings of the search for hops, unless a run says otherwise: BFGS relaxes the defect's forms to 0.015 eV/Å or for 150 steps, whichever comes first. Each hop is first relaxed halfway along, in up to 5 of the roomiest ways past the atoms in between. Only hops that may bear on a barrier, and a few more, get a band, by one of those ways. Another way gets one only if its middle lies below that band's top, so a lower way can be missed. A band starts with 5 to 9 images between its ends, and has springs of 1 eV/Å² and the improved tangent. FIRE moves it to 0.3 eV/Å or for 25 steps, and then, with its top image climbing and looser limits for the others, to 0.04 eV/Å or for 80 steps. A band that passes a resting place is split there. A top image that hasn't settled is then moved on its own, by BFGS. A hop is given up if its ends relax to other places, if over 0.12 eV/Å is left on its top image, or if an atom jumps over 2.2 Å between images. In a larger cell BFGS relaxes each form and saddle to 0.01 eV/Å or for 110 steps, with a saddle kept from moving along its unstable mode, or along its band if none is found. It counts as lost there if its fastest atom's distance to one of its 4 nearest neighbours changes by over 0.3 Å. Any band still running 120 minutes into the search is stopped, and so is any relaxation at 180 minutes.", "Fixed settings of the denser bands in PET-MAD: up to 12 hops that still have no saddle, and may decide the easiest path or the barrier that was asked for, get such bands from two starts, and keep the lower. Those have 7 to 35 images between their ends, whatever number the run has set, and springs of 5 eV/Å². FIRE moves them whole for up to 250 steps, and only then do their top images climb, by BFGS. They are given up 220 minutes into the search, and in this potential the search's other two limits on time are 180 minutes longer than usual.", "Fixed settings of DFT's correction of a hop: it takes up to 10 quasi-Newton steps, which start from the potential's force constants and move no atom over 0.2 Å. They end once the next is predicted to change the energy by under 0.02 eV, or 0.06 after the last that is allowed, and that change is added. A saddle whose first forces reach 0.15 eV/Å (rms) is also tested by a step off it, if any step is left.", "The values leave out spin–orbit coupling.", "The remaining notes are on the crystal's structure and ground state.", "The ground state's band edges weren't searched for again with spin–orbit coupling, so its gap with that may be too wide. The ground state's two gaps alone don't show whether spin–orbit coupling has inverted the bands."], "caution": "The crystal's structure or ground state is in some doubt; see the notes after the results.", "structure": {"cell": {"a": 7.687, "b": 18.006, "c": 5.716}, "sites": [["Ta", "4c", 0.004, 0.25, 0], ["Ta", "4c", 0.337, 0.25, 0.264], ["Ta", "8d", 0.1008, 0.1157, 0.2526], ["Ta", "8d", 0.2738, 0.172, 0.7477], ["Se", "8d", 0.1741, 0.0423, 0.876], ["Se", "8d", 0.4182, 0.1159, 0.3782]], "relaxed_in": "r²SCAN+rVV10", "starting_structure": "a guess, made by putting other elements into another crystal's structure, and relaxing or resizing it with learned potentials"}, "values": {"barrier_eV": 1.82, "path_crosses_the_crystal": "along c", "hops_calculated_in_DFT": [{"between": "two like interstitial sites", "length_Å": 3.45, "direction": "along ⟨102⟩", "saddle_above_the_lowest_form_eV": 1.82}], "neighbours_of_the_moving_ion": {"at_the_limiting_saddle": "4 Ta at 2.31 to 2.59 Å and 4 Se at 2.96 to 3.18 Å", "nearest_other_atom_there": "Ta at 3.14 Å", "nearest_Ta_there_had_they_not_moved": "1.83 to 2.68 Å"}, "by_the_learned_potential_alone": {"barrier_without_size_correction_eV": 2.44, "energies_along_the_limiting_hop_without_size_correction_eV": [0.0, 0.72, 1.86, 2.44, 2.15, 1.62, 1.19, 0.68, 0.01], "limiting_hop_bows_by_Å": 0.7}}, "ground_state": {"method": "r²SCAN+rVV10", "program": "dft", "energy_above_hull_meV_per_atom": 0, "magnetic_order": "none"}, "notes_on_the_results": {"notes": ["The supercell has 80 atoms and repeats every 9.6 Å, with the crystal's lattice held. The interstitial is made by adding Se²⁻, against a uniform background charge, so no polaron goes with it. The crystal's gap is too narrow to tell whether the interstitial keeps that charge, or passes some of it to the bands.", "As the potential relaxes it in this supercell, without DFT, the interstitial is at (0.63, 0.25, 0.48), with 5 Ta at 2.40 to 2.74 Å and 4 Se at 3.04 to 3.47 Å.", "The barrier isn't corrected for the strain between the defect and its periodic copies, which is often worth 0.1 eV. The potential's correction, from a cell of 320 atoms (19.2 Å), wasn't applied, since the potential misses r²SCAN+rVV10's energy for a form or saddle here by over 0.2 eV. With the larger cell's energies, the potential's own barrier would go from 2.44 to 2.14 eV. No elastic band was run there, and its forms and saddles were only relaxed again, so one of them may have turned into another.", "On the potential's interstitial and saddle, r²SCAN+rVV10 found forces of 0.28 eV/Å (rms). Relaxing them in r²SCAN+rVV10 moved atoms by up to 0.21 Å. That took 1 step for the interstitial and 4 steps for the saddle.", "Of 4 candidate hops, the potential has a finished band for 3. Those with no finished band include one in which 2 atoms move, by 6.08 and 4.08 Å, whose roughly relaxed middle lies at 3.43 eV.", "No barrier is given for all three directions, since the search in the learned potential failed to reach the saddle of a hop that may decide the barrier, and a second search, in PET-OMat, gave no sound path either.", "In the supercell the potential has 2.44 eV for the saddle that limits its own easiest path, and on the same structures, with no atom moved, a second potential, PET-OMat, has 2.69 eV.", "The remaining notes are on the crystal's structure and ground state.", "The crystal's relaxation moved far from the starting structure.", "The crystal's strongest bonds, judged by their lengths, formed layers before its relaxation, and now form a three-dimensional network.", "In r²SCAN+rVV10, a gap as narrow as this crystal's is often half the real one, or less."]}, "run_times": {"this_property": ["The learned potential PET-MAD, relaxations and nudged elastic bands for an interstitial's hops, then single points of the smaller cell in PET-OMat (81 atoms, at least 3 paths, minima and saddles relaxed again with 321 atoms): 2.9 h on 16 vCPUs (AMD EPYC).", "The learned potential PET-MAD, finite-difference Hessian to precondition DFT's steps, 2 runs (81 atoms): 2.0 min each on 4 vCPUs (AMD EPYC).", "r²SCAN+rVV10 single point, 7 runs (81 atoms, 4 k-points, charged cell): 20 to 28 s each on 16 vCPUs (AMD EPYC), summing to 2.8 min.", "Together these used 47 vCPU-hours."]}}